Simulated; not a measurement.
{"formula": "Zr3PtAl3Ge2", "space_group": "P-62m", "property": "Bader charges", "method": {"name": "r²SCAN, with Bader's analysis of the density", "program": "our DFT code", "known_error": "In our tests on over 100 crystals, our DFT code's and VASP's mean charges of an element differed by 0.01 e in the median, and by about 0.3 e at most, in perchlorates, where our DFT code's match a calculation with all the electrons."}, "notes": ["A Bader charge is not an oxidation state: in a salt it's usually smaller, and in an alloy it also counts how the atoms share the space.", "Our own script averages the atoms' charges, and gives any maximum of the density on a bond between two like atoms of a non-metal or metalloid to those atoms.", "Electrons between the atoms, as in an electride, count as an atom's unless the density has a maximum there.", "The values leave out spin–orbit coupling."], "values": {"mean_charges_e": {"Zr": 1.4, "Pt": -3.93, "Al": 1.46, "Ge": -2.33}, "mean_basin_volumes_Å3": {"Zr": 15.3, "Pt": 32.2, "Al": 9.0, "Ge": 26.6}}, "structure": {"cell": {"a": 6.843, "c": 3.902}, "sites": [["Zr", "3f", 0.4053, 0, 0], ["Pt", "1a", 0, 0, 0], ["Al", "3g", 0.7565, 0, 0.5], ["Ge", "2d", "1/3", "2/3", 0.5]], "relaxed_in": "r²SCAN", "starting_structure": "a calculated one from the Alexandria database"}, "ground_state": {"method": "r²SCAN", "program": "our DFT code", "energy_above_hull_meV_per_atom": 82, "magnetic_order": "none"}, "run_times": {"this_property": ["Our DFT code, r²SCAN single point with Bader charges (9 atoms, 832 k-points): 36 s on 4 vCPUs (AMD EPYC)."]}}